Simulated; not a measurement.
{"formula": "NaBa3Si23", "space_group": "Pm-3n", "property": "relaxed structure and formation energy", "method": {"name": "r²SCAN", "program": "dft", "known_error": "On alloys and other crystals with few anions or none in our tests, it missed measured formation enthalpies by 0.05 eV per atom and volumes by 1.5% on average. Its competing phases and elements may have used any of our builds. Put on one zero, their energies agreed within 0.13 meV per atom in nine of ten, but about one magnetic run in fifty ended in another state."}, "notes": ["A learned potential took the relaxation's first steps, and DFT finished it. No distortion of lower symmetry was looked for, except any that an order of spins or orbitals brings, so the crystal may be unstable against one.", "The hull is built from a list of measured and predicted phases of these elements, in the same method. Most of those were relaxed by a learned potential and then loosely by DFT, which in a few left the potential's cell as it was.", "The states at the Fermi level are averaged over about 0.1 eV.", "A label such as Si1 counts that element's sites, in the structure's order.", "The formation energy is relative to bcc Na, bcc Ba and diamond Si.", "Our list of phases has no other structure of this formula, so none was compared."], "values": {"formation_energy_eV_per_atom": -0.125, "energy_above_hull_meV_per_atom": 32, "cohesive_energy_eV_per_atom": 4.37, "band_gap_eV": 0.0, "states_at_fermi_level_per_eV_per_atom": 0.37, "unenhanced_sommerfeld_coefficient_mJ_per_K2_per_mol_of_atoms": 0.88, "density_g_per_cm3": 3.3, "volume_Å3_per_atom": 20.15, "magnetic_order": "none", "dimensions_of_bonding": 3, "is_polar": false, "nearest_neighbours_Å": {"Si–Si": 2.35, "Na–Si": 3.28, "Ba–Si": 3.49}, "neighbours": {"Na": "20 Si (8 at 3.28 and 12 at 3.37 Å)", "Ba": "24 Si at 3.49 to 3.94 Å", "Si1": "4 Si at 2.41 Å and 4 Ba at 3.64 Å", "Si2": "4 Si at 2.35 Å, 1 Na at 3.28 Å and 3 Ba at 3.82 Å [12 more Si at 3.79 to 3.87 Å]", "Si3": "4 Si (2 at 2.35, 1 at 2.41 and 1 at 2.49 Å), 1 Na at 3.37 Å and 3 Ba (2 at 3.49 and 1 at 3.94 Å) [10 more Si at 3.82 to 3.89 Å]"}, "lowest_mixture_of_other_formulas": [{"formula": "Si", "share_of_atoms": 0.593}, {"formula": "BaSi2", "space_group": "Pnma", "share_of_atoms": 0.333, "formation_energy_eV_per_atom": -0.456, "structure_is_from": "the Materials Project"}, {"formula": "NaSi", "space_group": "C2/c", "share_of_atoms": 0.074, "formation_energy_eV_per_atom": -0.069, "structure_is_from": "the Materials Project"}], "energy_above_that_mixture_meV_per_atom": 32}, "measured": ["Measured at an unlisted temperature: a = 10.275 Å (Baitinger et al., Zeitschrift für Kristallographie - New Crystal Structures 222, 87, 2007; COD 8102964). The relaxed volume is 0.3% larger. In the measured cell, the relaxed fractional coordinates put every atom within 0.02 Å of its measured place.", "Measured: band gap 0 eV (type I clathrate, a metal, no gap).", "Measured: volume 20.09 Å³/atom (diffraction)."], "structure": {"cell": {"a": 10.286}, "sites": [["Na", "2a", 0, 0, 0], ["Ba", "6c", 0.25, 0, 0.5], ["Si", "6d", 0.25, 0.5, 0], ["Si", "16i", 0.1841, 0.1841, 0.1841], ["Si", "24k", 0, 0.1209, 0.3043]], "relaxed_in": "r²SCAN", "before_relaxation": {"source": "a measured one from the Crystallography Open Database", "space_group": "Pm-3n", "cell": {"a": 10.275}, "sites": [["Na", "2a", 0, 0, 0], ["Ba", "6c", 0.25, 0, 0.5], ["Si", "6d", 0.25, 0.5, 0], ["Si", "16i", 0.1839, 0.1839, 0.1839], ["Si", "24k", 0, 0.1208, 0.3054]]}}, "notes_on_the_results": {"notes": ["The relaxed crystal is itself among the listed phases, one from the Materials Project, and the Materials Project or the COD lists a sample in its space group.", "No moments survive from a start with parallel spins."]}, "run_times": {"relaxation_and_ground_state": ["The learned potential PET-MAD, first guess at the structure, which DFT may not use (54 atoms): 18 s on 4 vCPUs (AMD EPYC).", "r²SCAN single point, 3 runs (54 atoms): from 8 s (32 k-points, light settings) to 14 s (3×3×3 k-mesh, spin-polarised) on 16 vCPUs (AMD EPYC), summing to 34 s.", "r²SCAN relaxation, 2 runs (54 atoms): 19 s (5×5×5 k-mesh, 2 steps) and 20 s (54 k-points, 5 steps) on 16 vCPUs (AMD EPYC).", "r²SCAN single point with band energies (54 atoms, 54 k-points, bands at 19 k-points): 22 s on 16 vCPUs (AMD EPYC).", "Together these used 27 vCPU-minutes."]}}